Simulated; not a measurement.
{"material": "amorphous HfO₂ on SiGe₃", "family": "amorphous insulators on silicon, germanium and other cubic channels", "design": {"channel": "SiGe3", "host": "Hf", "guest": null, "share": 0.4, "nitrogen": 0}, "what": "one periodic stack of amorphous HfO₂ and SiGe₃(001), with two interfaces", "formula": "Hf39Ge64O94Si24", "method": "A stack is periodic, with two abrupt interfaces on SiGe₃(001), and has no native oxide, interlayer, hydrogen or fixed charge. The insulator has just enough extra anions to take the electrons of the faces' cut bonds. The channel is an unstrained, ordered cell of eight atoms, and not a random alloy. The insulator was melted and quenched between the faces by the learned potential PET-MAD, with every mass set to 25 u, under restraints that keep the channel whole, its back bonds free of anions, the anions apart and the film unpolarised. Then r²SCAN relaxed it for up to about eight steps at one k-point, with the channel's inner planes held, and lined up the two sides by the potentials at their atoms. The insulator's edges are medians over 6 cells of the glass alone, which PET-MAD quenched and r²SCAN relaxed. They are from PBE0 with 1/ε∞ of exact exchange, in one snapshot of PET-MAD's zero-point and 300 K vibrations. The channel's edges are HSE06's at r²SCAN's lattice, with the valence edge raised as spin–orbit coupling raises r²SCAN's. The code is our DFT code, but for the channel's lattice and spin–orbit shift and the glass's ε∞, which are VASP's.", "check_against_measurements": {"summary": "This method failed its check, against internal photoemission from one group on 12 channels and photoemission from seven groups on silicon. Between channels, a change in the insulator's conduction edge over the channel's valence edge was 0.68 eV off (root mean square), where 0.5 was allowed and predicting no change gives 0.70. A change of insulator was 0.69 eV off for electrons, against 0.64, and 0.87 for holes, against 0.92. Without silica, both were about twice as far off as predicting no change. Against internal photoemission, the conduction edges of insulators other than silica lay 0.5 eV too low on silicon, on average, and 0.5 eV too high on germanium. Barriers for holes were 0.7 eV too high on average, and Al₂O₃'s and HfO₂'s on silicon 0.9 to 2.3 eV too high. Nine of the alloy channels weren't compared, SiGe among them. The channel's gap, which the barrier for electrons subtracts, is unchecked, as are the density, the permittivity and the bonds.", "properties": {}}, "caveats": ["The potential feels no long-range field, and it sets where the ions near the interface end up, and so the interface's dipole. Melting eight pairs again in r²SCAN moved their mean barriers by up to 0.7 eV, and the standard errors leave that out.", "A stack has a gap if r²SCAN gives it over 0.3 eV at its one k-point. The others are averaged in, and the mean is unsound if they are the majority.", "By our own rule, a cell is partly crystallised if its cations' strongest Bragg peak is over half a perfect crystal's. Glassy ones have 0.15 to 0.4 of it, and some lie between.", "The hybrid's gaps of these glasses can miss those of real films by about 2 eV either way. Silica's is 9.9 eV against a measured 8.9 (Afanas'ev and Stesmans, 2000)."], "this_stack": {"electron_barrier_ev": 2.641, "hole_barrier_ev": 2.774, "r2scan_gap_at_one_k_point_ev": 0.365}, "mean_of_all_stacks": {"electron_barrier_ev": 2.486, "hole_barrier_ev": 2.929, "percent_with_a_gap": 100.0}, "partly_crystallised": false, "strongest_bragg_peak_of_the_cations": 0.306, "mean_atom_of_the_channel_faces": {"bonds_to_insulator_anions": 1.938, "bonds_to_insulator_cations": 0.0, "bonds_along_the_face": 0.0, "share_with_under_four_bonds": 0.062}, "largest_force_left_ev_angstrom": 0.057, "quench_ps": 13.8, "structure_from_learned_potential": {"lattice_angstrom": [[11.229, 0.0, 0.0], [0.0, 11.229, 0.0], [0.0, 0.0, 31.655]], "sites_fractional": [["Ge", 0.0139, 0.9997, 0.4428], ["Ge", 0.2965, 0.2965, 0.4413], ["Ge", 0.0397, 0.5087, 0.4446], ["Ge", 0.2474, 0.7451, 0.4585], ["Ge", 0.5243, 0.0007, 0.442], ["Ge", 0.7305, 0.2289, 0.4422], ["Ge", 0.5013, 0.5024, 0.4258], ["Ge", 0.7066, 0.7062, 0.445], ["Ge", 0.3737, 0.1188, 0.402], ["Ge", 0.3563, 0.6379, 0.3972], ["Ge", 0.8722, 0.1143, 0.3992], ["Ge", 0.8757, 0.6165, 0.404], ["Si", 0.1415, 0.3794, 0.3949], ["Si", 0.1409, 0.8703, 0.4009], ["Si", 0.6372, 0.3706, 0.3933], ["Si", 0.6304, 0.8645, 0.3971], ["Si", 0.2492, 0.9986, 0.356], ["Si", 0.2515, 0.5044, 0.352], ["Si", 0.7488, 0.9946, 0.3546], ["Si", 0.7572, 0.5, 0.3545], ["Ge", 0.0011, 0.2498, 0.3571], ["Ge", 0.0007, 0.752, 0.3585], ["Ge", 0.5, 0.2453, 0.3553], ["Ge", 0.4968, 0.7509, 0.3544], ["Ge", 0.1264, 0.1236, 0.3104], ["Ge", 0.3736, 0.3764, 0.3104], ["Ge", 0.1264, 0.6236, 0.3104], ["Ge", 0.3736, 0.8764, 0.3104], ["Ge", 0.6264, 0.1236, 0.3104], ["Ge", 0.8736, 0.3764, 0.3104], ["Ge", 0.6264, 0.6236, 0.3104], ["Ge", 0.8736, 0.8764, 0.3104], ["Ge", 0.0014, 0.9986, 0.2651], ["Ge", 0.2486, 0.2514, 0.2651], ["Ge", 0.0014, 0.4986, 0.2651], ["Ge", 0.2486, 0.7514, 0.2651], ["Ge", 0.5014, 0.9986, 0.2651], ["Ge", 0.7486, 0.2514, 0.2651], ["Ge", 0.5014, 0.4986, 0.2651], ["Ge", 0.7486, 0.7514, 0.2651], ["Ge", 0.3736, 0.1236, 0.2207], ["Ge", 0.3736, 0.6236, 0.2207], ["Ge", 0.8736, 0.1236, 0.2207], ["Ge", 0.8736, 0.6236, 0.2207], ["Si", 0.1264, 0.3764, 0.2207], ["Si", 0.1264, 0.8764, 0.2207], ["Si", 0.6264, 0.3764, 0.2207], ["Si", 0.6264, 0.8764, 0.2207], ["Si", 0.2486, 0.9986, 0.1774], ["Si", 0.2486, 0.4986, 0.1774], ["Si", 0.7486, 0.9986, 0.1774], ["Si", 0.7486, 0.4986, 0.1774], ["Ge", 0.0014, 0.2514, 0.1774], ["Ge", 0.0014, 0.7514, 0.1774], ["Ge", 0.5014, 0.2514, 0.1774], ["Ge", 0.5014, 0.7514, 0.1774], ["Ge", 0.1264, 0.1236, 0.133], ["Ge", 0.3736, 0.3764, 0.133], ["Ge", 0.1264, 0.6236, 0.133], ["Ge", 0.3736, 0.8764, 0.133], ["Ge", 0.6264, 0.1236, 0.133], ["Ge", 0.8736, 0.3764, 0.133], ["Ge", 0.6264, 0.6236, 0.133], ["Ge", 0.8736, 0.8764, 0.133], ["Ge", 0.9978, 0.0, 0.087], ["Ge", 0.2483, 0.257, 0.0872], ["Ge", 0.9963, 0.4991, 0.0836], ["Ge", 0.2509, 0.7479, 0.0876], ["Ge", 0.4995, 0.0025, 0.089], ["Ge", 0.7569, 0.248, 0.0875], ["Ge", 0.4983, 0.5037, 0.0849], ["Ge", 0.7469, 0.7502, 0.0828], ["Ge", 0.3729, 0.1275, 0.0456], ["Ge", 0.3679, 0.6288, 0.0367], ["Ge", 0.8817, 0.1264, 0.0387], ["Ge", 0.8662, 0.6161, 0.0343], ["Si", 0.1324, 0.3781, 0.0395], ["Si", 0.1271, 0.8761, 0.0465], ["Si", 0.632, 0.3735, 0.0467], ["Si", 0.6192, 0.8897, 0.0416], ["Si", 0.2413, 0.0082, 0.0055], ["Si", 0.2253, 0.5168, 0.9918], ["Si", 0.7283, 0.0283, 0.9986], ["Si", 0.7372, 0.4713, 0.9933], ["Ge", 0.0494, 0.2222, 0.9917], ["Ge", 0.029, 0.7354, 0.9992], ["Ge", 0.5251, 0.2319, 0.0037], ["Ge", 0.448, 0.8136, 0.9991], ["O", 0.315, 0.5518, 0.8107], ["O", 0.5899, 0.1374, 0.5519], ["O", 0.1147, 0.746, 0.8081], ["O", 0.9092, 0.7415, 0.8685], ["O", 0.7736, 0.8758, 0.6613], ["O", 0.1121, 0.6326, 0.6051], ["Hf", 0.8714, 0.8389, 0.5235], ["O", 0.8108, 0.3817, 0.9631], ["O", 0.2767, 0.3092, 0.882], ["O", 0.1302, 0.6205, 0.9808], ["Hf", 0.4078, 0.3881, 0.9125], ["O", 0.0324, 0.8271, 0.6518], ["O", 0.406, 0.7005, 0.7286], ["O", 0.6075, 0.1329, 0.4487], ["Hf", 0.9879, 0.1276, 0.7317], ["O", 0.4056, 0.0685, 0.6124], ["Hf", 0.6403, 0.1138, 0.7484], ["O", 0.0273, 0.2843, 0.9385], ["Hf", 0.1161, 0.3825, 0.8917], ["O", 0.2649, 0.5183, 0.5624], ["O", 0.0065, 0.8136, 0.9517], ["O", 0.9347, 0.9544, 0.7126], ["Hf", 0.951, 0.7085, 0.6104], ["O", 0.6023, 0.5027, 0.8042], ["O", 0.7951, 0.169, 0.7237], ["Hf", 0.9255, 0.9822, 0.64], ["O", 0.6911, 0.324, 0.8797], ["Hf", 0.3054, 0.3351, 0.8104], ["O", 0.1566, 0.1024, 0.9792], ["O", 0.7783, 0.2556, 0.4932], ["O", 0.3241, 0.3752, 0.7486], ["O", 0.1076, 0.0041, 0.7662], ["Hf", 0.2809, 0.7085, 0.7776], ["O", 0.3765, 0.4258, 0.6666], ["O", 0.052, 0.1208, 0.4753], ["O", 0.0258, 0.519, 0.7822], ["O", 0.321, 0.0162, 0.5364], ["O", 0.157, 0.1499, 0.7121], ["O", 0.7868, 0.3802, 0.7913], ["O", 0.4716, 0.0247, 0.7414], ["O", 0.8956, 0.8746, 0.5875], ["Hf", 0.2805, 0.0538, 0.7487], ["Hf", 0.2112, 0.3204, 0.703], ["O", 0.6455, 0.3648, 0.6628], ["O", 0.5696, 0.8702, 0.588], ["Hf", 0.6367, 0.3266, 0.8204], ["O", 0.5697, 0.6111, 0.6389], ["O", 0.5937, 0.1511, 0.6841], ["Hf", 0.7142, 0.5532, 0.7571], ["Hf", 0.7604, 0.5196, 0.6549], ["O", 0.9404, 0.1624, 0.7943], ["O", 0.4631, 0.5556, 0.8995], ["O", 0.3686, 0.1913, 0.6963], ["O", 0.6677, 0.7337, 0.7707], ["Hf", 0.9651, 0.3469, 0.7969], ["Hf", 0.7604, 0.7636, 0.829], ["O", 0.3344, 0.9195, 0.981], ["O", 0.3091, 0.1676, 0.7945], ["O", 0.5957, 0.5978, 0.4566], ["O", 0.875, 0.1323, 0.8833], ["O", 0.8329, 0.6124, 0.8082], ["Hf", 0.501, 0.3238, 0.7025], ["Hf", 0.7643, 0.1475, 0.5457], ["Hf", 0.4478, 0.587, 0.6816], ["Hf", 0.6406, 0.7783, 0.6331], ["Hf", 0.2194, 0.4941, 0.6219], ["O", 0.764, 0.9166, 0.8666], ["O", 0.1471, 0.4935, 0.6897], ["Hf", 0.6018, 0.6631, 0.9265], ["O", 0.7721, 0.6591, 0.6098], ["O", 0.2268, 0.2939, 0.4892], ["O", 0.0627, 0.0627, 0.6124], ["O", 0.4145, 0.3965, 0.4542], ["O", 0.9291, 0.2245, 0.5564], ["Hf", 0.7877, 0.8225, 0.7221], ["O", 0.0585, 0.4192, 0.5783], ["O", 0.1636, 0.7458, 0.7266], ["O", 0.0327, 0.3229, 0.7367], ["O", 0.497, 0.783, 0.9477], ["O", 0.6261, 0.6885, 0.8632], ["Hf", 0.0388, 0.8445, 0.7593], ["Hf", 0.0693, 0.2565, 0.5144], ["Hf", 0.4784, 0.586, 0.8361], ["O", 0.974, 0.8791, 0.4756], ["O", 0.1753, 0.3154, 0.6398], ["O", 0.9698, 0.6843, 0.5448], ["Hf", 0.0206, 0.2556, 0.6109], ["O", 0.7922, 0.9964, 0.5211], ["Hf", 0.1024, 0.554, 0.541], ["O", 0.7175, 0.6667, 0.6974], ["O", 0.6281, 0.5326, 0.9678], ["O", 0.8773, 0.8868, 0.7936], ["O", 0.5137, 0.935, 0.4911], ["Hf", 0.2382, 0.0511, 0.5878], ["O", 0.1366, 0.6167, 0.4716], ["O", 0.4782, 0.2897, 0.9548], ["O", 0.9394, 0.3811, 0.8659], ["O", 0.8288, 0.4723, 0.716], ["O", 0.928, 0.7125, 0.7348], ["O", 0.5586, 0.4945, 0.7226], ["O", 0.6727, 0.939, 0.751], ["O", 0.533, 0.8618, 0.6818], ["Hf", 0.0082, 0.6243, 0.836], ["O", 0.2341, 0.8803, 0.605], ["Hf", 0.8426, 0.2924, 0.9082], ["O", 0.1069, 0.5515, 0.8798], ["Hf", 0.493, 0.9946, 0.5505], ["O", 0.6884, 0.1397, 0.8117], ["O", 0.5571, 0.2715, 0.7614], ["Hf", 0.8321, 0.0522, 0.8314], ["O", 0.9481, 0.1651, 0.6675], ["O", 0.2606, 0.4487, 0.9473], ["O", 0.1589, 0.2052, 0.5645], ["O", 0.6348, 0.1303, 0.9832], ["O", 0.3233, 0.8857, 0.7722], ["Hf", 0.4499, 0.0317, 0.6709], ["Hf", 0.7672, 0.2246, 0.6613], ["O", 0.9333, 0.5851, 0.6584], ["Hf", 0.8592, 0.849, 0.9211], ["O", 0.7457, 0.748, 0.4957], ["Hf", 0.2117, 0.8034, 0.6584], ["O", 0.7951, 0.9772, 0.958], ["O", 0.0178, 0.4342, 0.4943], ["O", 0.7592, 0.7267, 0.9417], ["O", 0.7866, 0.1053, 0.6142], ["O", 0.4501, 0.741, 0.8066], ["O", 0.1298, 0.3399, 0.8265], ["O", 0.4629, 0.3718, 0.8454], ["Hf", 0.5026, 0.8433, 0.7517], ["O", 0.2945, 0.9481, 0.6871], ["Hf", 0.9975, 0.5439, 0.717], ["O", 0.3057, 0.6499, 0.6487], ["O", 0.8582, 0.3595, 0.633]]}, "structure_after_r2scan": {"lattice_angstrom": [[11.229, 0.0, 0.0], [0.0, 11.229, 0.0], [0.0, 0.0, 31.655]], "sites_fractional": [["Ge", 0.013, 0.9949, 0.4446], ["Ge", 0.2956, 0.2981, 0.4429], ["Ge", 0.0394, 0.511, 0.4479], ["Ge", 0.2434, 0.7455, 0.4614], ["Ge", 0.5239, 0.0032, 0.4445], ["Ge", 0.7292, 0.2302, 0.443], ["Ge", 0.501, 0.5027, 0.4289], ["Ge", 0.7037, 0.7077, 0.447], ["Ge", 0.3747, 0.1208, 0.4033], ["Ge", 0.3543, 0.6412, 0.3987], ["Ge", 0.8735, 0.1138, 0.3997], ["Ge", 0.8753, 0.6184, 0.4061], ["Si", 0.1402, 0.3818, 0.3969], ["Si", 0.142, 0.87, 0.4008], ["Si", 0.6351, 0.3712, 0.3936], ["Si", 0.6264, 0.8654, 0.3987], ["Si", 0.2504, 0.9997, 0.3566], ["Si", 0.2524, 0.5051, 0.3535], ["Si", 0.748, 0.9937, 0.3558], ["Si", 0.7575, 0.5005, 0.3556], ["Ge", 0.0022, 0.2502, 0.3576], ["Ge", 0.002, 0.7524, 0.3593], ["Ge", 0.4997, 0.2454, 0.3559], ["Ge", 0.4967, 0.7501, 0.3551], ["Ge", 0.1264, 0.1236, 0.3104], ["Ge", 0.3736, 0.3764, 0.3104], ["Ge", 0.1264, 0.6236, 0.3104], ["Ge", 0.3736, 0.8764, 0.3104], ["Ge", 0.6264, 0.1236, 0.3104], ["Ge", 0.8736, 0.3764, 0.3104], ["Ge", 0.6264, 0.6236, 0.3104], ["Ge", 0.8736, 0.8764, 0.3104], ["Ge", 0.0014, 0.9986, 0.2651], ["Ge", 0.2486, 0.2514, 0.2651], ["Ge", 0.0014, 0.4986, 0.2651], ["Ge", 0.2486, 0.7514, 0.2651], ["Ge", 0.5014, 0.9986, 0.2651], ["Ge", 0.7486, 0.2514, 0.2651], ["Ge", 0.5014, 0.4986, 0.2651], ["Ge", 0.7486, 0.7514, 0.2651], ["Ge", 0.3736, 0.1236, 0.2207], ["Ge", 0.3736, 0.6236, 0.2207], ["Ge", 0.8736, 0.1236, 0.2207], ["Ge", 0.8736, 0.6236, 0.2207], ["Si", 0.1264, 0.3764, 0.2207], ["Si", 0.1264, 0.8764, 0.2207], ["Si", 0.6264, 0.3764, 0.2207], ["Si", 0.6264, 0.8764, 0.2207], ["Si", 0.2486, 0.9986, 0.1774], ["Si", 0.2486, 0.4986, 0.1774], ["Si", 0.7486, 0.9986, 0.1774], ["Si", 0.7486, 0.4986, 0.1774], ["Ge", 0.0014, 0.2514, 0.1774], ["Ge", 0.0014, 0.7514, 0.1774], ["Ge", 0.5014, 0.2514, 0.1774], ["Ge", 0.5014, 0.7514, 0.1774], ["Ge", 0.1264, 0.1236, 0.133], ["Ge", 0.3736, 0.3764, 0.133], ["Ge", 0.1264, 0.6236, 0.133], ["Ge", 0.3736, 0.8764, 0.133], ["Ge", 0.6264, 0.1236, 0.133], ["Ge", 0.8736, 0.3764, 0.133], ["Ge", 0.6264, 0.6236, 0.133], ["Ge", 0.8736, 0.8764, 0.133], ["Ge", 0.9957, 0.0012, 0.088], ["Ge", 0.2468, 0.2576, 0.0884], ["Ge", 0.9938, 0.4996, 0.0842], ["Ge", 0.2491, 0.7483, 0.0883], ["Ge", 0.4984, 0.0031, 0.09], ["Ge", 0.7554, 0.2489, 0.0881], ["Ge", 0.4962, 0.5054, 0.0861], ["Ge", 0.7451, 0.7495, 0.0835], ["Ge", 0.369, 0.1265, 0.047], ["Ge", 0.3655, 0.628, 0.0375], ["Ge", 0.8781, 0.1256, 0.0391], ["Ge", 0.8602, 0.6143, 0.0344], ["Si", 0.1291, 0.3776, 0.0408], ["Si", 0.1214, 0.8742, 0.0481], ["Si", 0.6254, 0.3727, 0.0481], ["Si", 0.6163, 0.8878, 0.0427], ["Si", 0.2363, 0.006, 0.0085], ["Si", 0.2197, 0.5186, 0.9944], ["Si", 0.7214, 0.0287, 0.0011], ["Si", 0.73, 0.4681, 0.9951], ["Ge", 0.0445, 0.2221, 0.994], ["Ge", 0.0213, 0.7359, 0.0011], ["Ge", 0.5174, 0.2334, 0.0056], ["Ge", 0.4445, 0.8123, 0.0014], ["O", 0.3025, 0.5479, 0.8132], ["O", 0.5861, 0.1402, 0.5527], ["O", 0.0996, 0.7466, 0.8116], ["O", 0.8945, 0.7407, 0.8712], ["O", 0.7622, 0.8776, 0.6609], ["O", 0.1092, 0.6528, 0.6121], ["Hf", 0.8679, 0.8439, 0.5246], ["O", 0.8034, 0.376, 0.9659], ["O", 0.2631, 0.3087, 0.8842], ["O", 0.1233, 0.621, 0.9837], ["Hf", 0.397, 0.3848, 0.9138], ["O", 0.0203, 0.8376, 0.6536], ["O", 0.3909, 0.6947, 0.7318], ["O", 0.6119, 0.1309, 0.4529], ["Hf", 0.9735, 0.1258, 0.7343], ["O", 0.3947, 0.0722, 0.6143], ["Hf", 0.6245, 0.1118, 0.7506], ["O", 0.0188, 0.2807, 0.9408], ["Hf", 0.1008, 0.3779, 0.8919], ["O", 0.2527, 0.5257, 0.5668], ["O", 0.9937, 0.8145, 0.9544], ["O", 0.9152, 0.9545, 0.7158], ["Hf", 0.9393, 0.7154, 0.6127], ["O", 0.5898, 0.502, 0.8072], ["O", 0.7794, 0.168, 0.7261], ["Hf", 0.9142, 0.988, 0.6409], ["O", 0.6805, 0.3198, 0.8816], ["Hf", 0.2932, 0.3303, 0.8119], ["O", 0.1511, 0.1017, 0.983], ["O", 0.7792, 0.2633, 0.4932], ["O", 0.3101, 0.3716, 0.7502], ["O", 0.0915, 0.0042, 0.7683], ["Hf", 0.2624, 0.7014, 0.7794], ["O", 0.3666, 0.4264, 0.6691], ["O", 0.0461, 0.1121, 0.4792], ["O", 0.0114, 0.5196, 0.784], ["O", 0.3124, 0.0351, 0.5373], ["O", 0.1425, 0.1404, 0.7115], ["O", 0.7725, 0.3802, 0.7925], ["O", 0.4555, 0.0196, 0.7432], ["O", 0.8843, 0.8799, 0.5887], ["Hf", 0.2645, 0.0495, 0.7492], ["Hf", 0.1948, 0.3135, 0.7055], ["O", 0.6364, 0.366, 0.6671], ["O", 0.5535, 0.8768, 0.5915], ["Hf", 0.6237, 0.3245, 0.8222], ["O", 0.5579, 0.6114, 0.6399], ["O", 0.5802, 0.1492, 0.6861], ["Hf", 0.7039, 0.553, 0.7598], ["Hf", 0.7543, 0.5219, 0.6582], ["O", 0.9233, 0.1618, 0.797], ["O", 0.4542, 0.5514, 0.9012], ["O", 0.3553, 0.1865, 0.6988], ["O", 0.6502, 0.7315, 0.7734], ["Hf", 0.9518, 0.3464, 0.7976], ["Hf", 0.7463, 0.766, 0.8305], ["O", 0.3305, 0.9175, 0.9844], ["O", 0.292, 0.1632, 0.7955], ["O", 0.5946, 0.5977, 0.4597], ["O", 0.8636, 0.1254, 0.8871], ["O", 0.8179, 0.6118, 0.8119], ["Hf", 0.4867, 0.3228, 0.7049], ["Hf", 0.7601, 0.1544, 0.5459], ["Hf", 0.4406, 0.5865, 0.6839], ["Hf", 0.6288, 0.7769, 0.6338], ["Hf", 0.207, 0.4966, 0.6268], ["O", 0.7462, 0.9154, 0.8693], ["O", 0.1328, 0.4883, 0.6919], ["Hf", 0.5927, 0.6601, 0.9279], ["O", 0.7628, 0.6606, 0.612], ["O", 0.2211, 0.2897, 0.4898], ["O", 0.0499, 0.0703, 0.6124], ["O", 0.4119, 0.399, 0.4574], ["O", 0.9211, 0.2399, 0.5577], ["Hf", 0.7659, 0.8276, 0.722], ["O", 0.0459, 0.4403, 0.5884], ["O", 0.1306, 0.7199, 0.7303], ["O", 0.0258, 0.3106, 0.7406], ["O", 0.4877, 0.7779, 0.9498], ["O", 0.6134, 0.6894, 0.865], ["Hf", 0.0197, 0.8459, 0.7631], ["Hf", 0.0622, 0.2543, 0.5144], ["Hf", 0.466, 0.5868, 0.8381], ["O", 0.9743, 0.8733, 0.477], ["O", 0.1656, 0.3125, 0.6422], ["O", 0.9643, 0.6899, 0.5481], ["Hf", 0.0065, 0.264, 0.6135], ["O", 0.7991, 0.0061, 0.5209], ["Hf", 0.0935, 0.5586, 0.545], ["O", 0.7013, 0.6685, 0.6987], ["O", 0.6222, 0.5298, 0.9692], ["O", 0.8696, 0.8919, 0.7994], ["O", 0.5061, 0.9403, 0.4939], ["Hf", 0.2279, 0.0635, 0.5887], ["O", 0.1326, 0.6205, 0.4746], ["O", 0.4682, 0.2873, 0.9565], ["O", 0.9256, 0.3714, 0.8673], ["O", 0.8262, 0.4834, 0.7194], ["O", 0.9006, 0.7219, 0.74], ["O", 0.5472, 0.4923, 0.7259], ["O", 0.6586, 0.9382, 0.7568], ["O", 0.5264, 0.8578, 0.6854], ["Hf", 0.9929, 0.6242, 0.8384], ["O", 0.2222, 0.8876, 0.6013], ["Hf", 0.8299, 0.2856, 0.9103], ["O", 0.0882, 0.5475, 0.8824], ["Hf", 0.4824, 0.003, 0.553], ["O", 0.6734, 0.1387, 0.8139], ["O", 0.5409, 0.2688, 0.764], ["Hf", 0.8173, 0.0516, 0.8342], ["O", 0.9343, 0.1656, 0.6698], ["O", 0.2582, 0.4513, 0.9507], ["O", 0.1479, 0.2191, 0.5662], ["O", 0.6281, 0.1315, 0.9868], ["O", 0.3005, 0.8786, 0.7716], ["Hf", 0.4372, 0.0269, 0.6726], ["Hf", 0.7537, 0.2253, 0.6638], ["O", 0.9241, 0.597, 0.6618], ["Hf", 0.8464, 0.8487, 0.9229], ["O", 0.7398, 0.7553, 0.4975], ["Hf", 0.1974, 0.8012, 0.6518], ["O", 0.7849, 0.9782, 0.96], ["O", 0.019, 0.4363, 0.4984], ["O", 0.7469, 0.7281, 0.945], ["O", 0.7781, 0.1135, 0.6142], ["O", 0.43, 0.7426, 0.81], ["O", 0.1172, 0.3385, 0.8275], ["O", 0.4505, 0.3644, 0.8471], ["Hf", 0.4846, 0.8385, 0.7548], ["O", 0.283, 0.9401, 0.6861], ["Hf", 0.9966, 0.5692, 0.7197], ["O", 0.2994, 0.6503, 0.6516], ["O", 0.8488, 0.3626, 0.6373]]}, "definitions": "The barrier for holes is the channel's valence edge less the insulator's, and that for electrons is the insulator's conduction edge less the channel's. By our own rule, the glass's valence edge passes over one filled level for every 20 anions, which in oxides usually puts it 0.2 to 0.7 eV under the highest, and with nitrogen can put it further. Its conduction edge passes over up to as many empty levels that are spread over fewer than ten atoms.", "run_times": ["r²SCAN and HSE06 on the channel's crystal in our DFT code (8 atoms): 227 s on 16 vCPUs (AMD EPYC).", "melt, quench and vibrations of the glass with PET-MAD, 6 runs (99 atoms): 858 to 1,550 s each on 4 vCPUs (AMD EPYC, Intel Xeon).", "r²SCAN relaxation of the glass in our DFT code, 6 runs (99 atoms): 121 to 575 s each on 16 vCPUs (AMD EPYC, Intel Xeon).", "levels of the glass in our DFT code, once with HSE06 and twice with dielectric-dependent PBE0, 6 runs (99 atoms): 457 to 883 s each on 16 vCPUs (AMD EPYC, Intel Xeon).", "melt and quench of the insulator on the channel with PET-MAD, 10 runs (221 atoms): 556 to 1,309 s each on 16 vCPUs (AMD EPYC, Intel Xeon).", "r²SCAN relaxation of the stack in our DFT code, 10 runs (221 atoms): 280 to 416 s each on 16 vCPUs (AMD EPYC, Intel Xeon)."]}